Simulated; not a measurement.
{"property": "core-level binding energies and their shifts (XPS)", "surface": "AlN(10-10), with one NH₂ on each top Al and one H on each top N", "species": "HBr (hydrogen bromide), after a reaction on the surface. It is split into Br (with no bond to the surface) and H (bonded to the surface's N). Within the adsorbate 1 Br–H bond opened.", "structure_from": "r²SCAN+rVV10 in our DFT code relaxed it, after a search with a learned potential. That search was for the whole adsorbate and met this product on the way, so other products may lie lower, and the barrier to it wasn't calculated. In that functional it lies at -1.68 eV from the clean slab and the free adsorbate.", "series": ["Core levels of the products of the adsorption of the hydrogen halides on AlN(10-10), with one NH₂ on each top Al and one H on each top N, changing the halogen", "Core levels of the products of the adsorption of HBr on AlN(10-10), changing how the surface is ended"], "slab": "The slab was cut from the bulk crystal, with 4 bilayers and the same ending on its back. That and the lowest 2 bilayers are held. The best arrangements from annealing with the learned potential PET-MAD-S were at most 0.01 eV lower in DFT. Here its cell has 48 Al, 60 N, 37 H and Br in all, on 0.93 nm², which makes 1.08 of the added species per nm².", "definition": "A binding energy is the energy that takes one electron out of that atom's core shell, with the other electrons relaxed and the nuclei held, as in the main line of an X-ray photoelectron spectrum (XPS). It counts from the clean face's vacuum level, with the substrate's own lines held where they are on the clean face, as spectra are aligned in practice. A measured spectrum counts from the sample's Fermi level, and so lies several eV lower, so it's the distances between the lines here, the substrate's included, that compare with one. A shift is this line less the other, so that a positive one is a higher binding energy. Its initial-state part is the change in the depth of the shell's Kohn–Sham level without a hole, and its final-state part is the rest, which is negative where the hole is better screened. Satellites, multiplets and vibrations are left out.", "method": "Plane-wave PAW DFT in VASP 6.6.1, in r²SCAN, HSE06 and PBEsol, all on that one structure, with a cutoff of 450 eV, real-space projectors, Gaussian smearing of 0.05 eV, the Γ point, and the Coulomb kernel cut off across the vacuum. The PAW files are Al_GW, N_GW, H and Br_GW. Each energy is the difference of two self-consistent total energies, with and without the hole (ΔSCF). The hole is spherical and has no spin, and the rest of the core is frozen. The runs have no spin. The electron leaves the slab. Our own classical correction turns the thin slab, with a hole in every cell, into a thick solid with one hole. It treats the hole as a charge in a layered dielectric (after Komsa and Pasquarello, Phys. Rev. Lett. 110, 095505, 2013), whose permittivity is the slab's own answer to a field in r²SCAN. With a hole the bands' fillings are held, with few or no empty bands, so VASP's warnings of too few bands and of their order are expected. The energy is minimised until a step gains under 3 meV, or for at most 16 steps (twice, if those still gain over 30), in PBEsol from the ground state's orbitals, and then in each other functional from the last one's. That aims at the state which grows out of the ground state, though where the hole pulls an empty level down, electrons can drift into it. Charges are Bader's, from critic2, and count the hole's own. They're only a rough guide to a shift, since a hole makes its atom's basin swell, and the border between two atoms of one element moves easily. So a species' gain of Bader electrons overstates what the hole draws from the slab, most of all where its atom is bonded to the surface. A bond here is a distance within about 0.4 Å of the sum of two covalent radii.", "scale": "The calculation gives only differences, so each functional is made to match one measured line of each element, which no shift depends on: Br 3d5/2 at 77.36 eV in HBr gas (as given by Beach, 1985); N 1s at 405.52 eV in NH3 gas (as given by Jana and Herbert, 2023); Al 2p3/2 at 72.7 eV from the Fermi level in aluminium (as given by Preobrajenski et al., 2021), with HSE06 made to match r²SCAN on AlCl3 gas instead. ", "known_errors": "Our lab check was on OH, water and small molecules on oxides, half of them on TiO₂. r²SCAN missed 14 measured shifts between two lines of one element in one sample by 0.30 eV on average, or 11% of their mean size (HSE06 by 0.31 eV and PBEsol by 0.29 eV), and by 1.1 at most, and had the right sign in 14 of the 14 of 0.2 eV or more. It missed 4 distances between lines of unlike elements by 0.34 eV on average, or 0.16% (HSE06 by 0.26 eV and PBEsol by 0.53 eV), and by 0.5 at most. That met our own marks. It had no case like this one, with such a species on this sort of substrate, so these values' errors may be larger. The scale of Al is set in a metallic crystal, and carries over to other materials less well. On such scales r²SCAN's binding energies of gases were off from measurements by -0.1 to +0.1 eV for Sn, -1.2 to -0.3 eV for Ti, -1.1 to -0.3 eV for Cr, +0.3 to +0.4 eV for Fe and +0.2 to +0.9 eV for Co (at most 0.3%), and no other element was tested. A distance between such a line and another element's has that error too, and shifts between like compounds should be surer. On the molecules by which we chose the PAW files, r²SCAN's shifts differed on average from those of all-electron PySCF, whose whole core relaxes, by 0.08 eV for Br (3%; 4 molecules; 0.01 eV in the final-state part alone), 0.04 eV for N (1%; 8 molecules; 0.02 eV in the final-state part alone) and 0.15 eV for Al (6%; 6 molecules; 0.09 eV in the final-state part alone). In tests on a few insulators and semiconductors, a line moved by 0.03 eV on average and 0.16 at most with the holes twice as far apart, at the same coverage (21 holes, in PBEsol); by 0.03 eV on average and 0.10 at most with a thicker slab (9 holes, in PBEsol); by 0.01 eV on average and 0.08 at most with a finer k-mesh (15 holes, in PBEsol); by 0.03 eV on average and 0.13 at most with a cutoff of 600 eV and exact projectors (9 holes, in r²SCAN). Between our thin slabs of one compound, the distance of the substrate's own lines from each other varies by up to about 0.4 eV (0.7 in SrTiO₃). No shift of a surface species from a free molecule was checked against measurements, and such a one also has the error of the face's vacuum level. The lines are for this coverage, and include the field of the species in the other cells. In three PBEsol tests outside metals, a quarter of the coverage moved a line by 0.14 to 0.37 eV, or 14 to 27% of the species' change to the vacuum level. A line also depends on its structure: bonds 0.02 Å shorter moved one molecule's Hf 4f by 0.22 eV.", "substrate": {"about": "Its own lines are of a hole on one atom near the clean slab's middle, which is only 6 Å under its outermost atoms, moved by their initial-state shifts to the mean of that element's atoms there.", "binding_energy_eV": {"Al 2p3/2": {"r²SCAN": 77.44, "HSE06": 77.36, "PBEsol": 77.21}, "N 1s": {"r²SCAN": 400.87, "HSE06": 400.94, "PBEsol": 400.94}}, "electronic_permittivity_in_the_slab's_middle_in_r²SCAN": 4.1, "change_of_the_vacuum_level_from_the_clean_face's_in_r²SCAN_eV": 1.16}, "lines": [{"line": "Br 3d5/2", "atom": "Br1", "which_is": "Br (which has no bond to the surface)", "atoms_like_it_with_itself": 1, "hydrogen_bonds": ["accepted from N, 2.50 Å from the H", "accepted from N, 2.54 Å from the H", "accepted from N, 2.21 Å from the H", "accepted from N, 2.42 Å from the H"], "height_over_the_clean_face's_outermost_heavy_atom_ang": 1.4, "binding_energy_eV": {"r²SCAN": 71.7, "HSE06": 71.67, "PBEsol": 71.82}, "shifts": [{"from": "free HBr's Br bonded to H", "eV": {"r²SCAN": -5.66, "HSE06": -5.69, "PBEsol": -5.54}, "initial-state_part_in_r²SCAN_eV": -3.42, "final-state_part_in_r²SCAN_eV": -2.24}], "in_r²SCAN": {"bader_charge_without_and_with_the_hole_e": [-0.76, 0.04], "species'_gain_of_bader_electrons_with_the_hole": 0.2, "correction_for_the_hole's_images_already_included_eV": 4.09}}, {"line": "N 1s", "atom": "N2", "which_is": "surface N bonded to 3 H and Al", "atoms_like_it_with_itself": 1, "bond_lengths_ang": {"H": [1.02, 1.04, 1.05], "Al": [1.93]}, "hydrogen_bonds": ["donated to N, 1.88 Å from the H", "donated to Br, 2.21 Å from the H"], "height_over_the_clean_face's_outermost_heavy_atom_ang": 0.1, "binding_energy_eV": {"r²SCAN": 403.97, "HSE06": 404.02, "PBEsol": 403.83}, "shifts": [{"from": "the substrate's own line", "eV": {"r²SCAN": 3.11, "HSE06": 3.08, "PBEsol": 2.89}, "initial-state_part_in_r²SCAN_eV": 1.81, "final-state_part_in_r²SCAN_eV": 1.3}], "in_r²SCAN": {"bader_charge_without_and_with_the_hole_e": [-1.51, -1.42], "correction_for_the_hole's_images_already_included_eV": 3.9}}], "agreement_of_the_functionals": {"shifts_whose_sign_they_agree_on": 2, "shifts_whose_sign_they_disagree_on": 0, "their_mean_span": "0.19 eV, or 4% of the shifts' mean size"}, "clean_face's_top_atoms'_binding_energies_in_r²SCAN_eV": ["N bonded to 2 H and Al, 0.0 Å deep: 401.86", "N bonded to H and 3 Al, 1.8 Å deep: 401.85", "N bonded to 4 Al, 2.7 Å deep: 400.91"], "structure": {"about": "In Å, with z along the outward normal. The atoms with lines are numbered, and the rest of the species and the slab's nearest atoms follow.", "cell_ang": [[10.556, 0.0, 0.0], [-4.685, 8.773, 0.0], [0.0, 0.0, 25.0]], "atoms": ["Br1 0.00 0.00 0.00", "N2 0.09 3.01 -1.24", "H -0.63 3.47 -0.70", "H 0.09 2.03 -0.86", "H 1.02 3.44 -1.02", "Al -0.23 3.24 -3.13", "H -2.03 1.07 -0.77", "H 1.06 0.65 -2.17", "H 1.99 -1.45 -0.64", "H -1.57 -0.68 -2.18", "N 2.64 4.36 -1.28", "H -1.37 5.28 -2.29", "N -1.11 4.89 -3.22", "N 1.43 3.45 -3.99", "N -2.69 1.64 -1.29", "H 0.67 -2.99 -1.03", "H 2.45 5.15 -0.67", "N -1.30 1.98 -4.00", "H -0.90 -3.17 -0.68", "N 1.25 0.49 -3.17", "N 2.58 -1.77 -1.41", "Al 2.53 4.71 -3.08", "H 3.46 3.91 -0.89", "H -3.28 2.13 -0.64"]}, "run_times": ["the ground state of a slab in VASP, in PBEsol and then r²SCAN and then HSE06, with its answer to a field (146 atoms): 646 s on 16 vCPUs (Intel Xeon).", "a core hole of a slab in VASP, in PBEsol and then r²SCAN and then HSE06, 2 runs (146 atoms): 384 to 428 s each on 16 vCPUs (AMD EPYC, Intel Xeon)."]}